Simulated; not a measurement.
{"formula": "SrCoP2O7", "space_group": "P2_1/c", "property": "lattice thermal conductivity", "of": {"temperature_K": 600}, "method": {"name": "the phonons' Boltzmann equation with three-phonon, four-phonon and isotope scattering but none by spins, and wave-like tunnelling between branches, on forces from r²SCAN+U", "program": "The DFT code, phono3py 4.13 and FourPhonon 1.3, with our own scripts for the force constants", "known_error": "In our test of r²SCAN near 300 K on 7 crystals with such strongly damped phonons, it was typically a factor of 1.4 from the measured value, and mostly too low. None of those was a metal or a magnet, or held hydrogen."}, "notes": ["The conductivity is a mean over directions, for the perfect lattice as it is at 0 K, whether or not that survives to this temperature.", "The force constants were fitted to the forces in 70 randomly displaced supercells, with Born charges found by perturbation theory with PBEsol+U, on the crystal as relaxed in that, with a U of 3.32 eV on Co.", "The forces are those of the antiferromagnetic state that was calculated, at 0 K. Heat that the spins carry is left out, and so is their scattering of phonons. That scattering would lower the lattice's part, above all where the spins are disordered. In our test at 300 K, MnF₂, MnO and MnTe, and NiO and Fe₂O₃ with a U, came out at 0.7 to 1.4 times their measured conductivities, but Cr₂O₃ at 3.4 times.", "The strongest bonds set the cubic forces' share, which says little of a loosely held atom.", "The carriers' medians are weighted by the heat that each mode carries, and that of the free path needn't be the product of the other two. These medians follow whichever modes still carry the heat, so more scattering can raise them.", "Branches are counted from the lowest at each wavevector.", "The phonons' mesh has 105 wavevectors, and a listed mode's share of the heat is that of all its equivalent wavevectors together. The modes nearest Γ also stand for the longer waves that the mesh misses, so their shares, and those of the lowest frequencies, depend on the mesh. The four-phonon rates are sampled at random, so the lifetime and share of a mode that is scattered mostly that way can be far off.", "Tunnelling between branches is in the conductivity, and is left out of the shares of the heat and of the medians.", "The heat capacity and the diffusivity too are the vibrations' alone.", "Wavevectors q are in the reciprocal axes of the conventional cell.", "The remaining notes are on the crystal's structure and ground state.", "In our tests on oxides, the gap in r²SCAN with a U missed measured ones by 0.5 eV on average, and was about as often too wide as too narrow.", "r²SCAN+U can choose the wrong magnetic order, or give one to a crystal that really has none."], "caution": "Some of these results are doubtful; see the notes after them.", "structure": {"cell": {"a": 5.337, "b": 8.243, "c": 13.774, "beta": 112.68}, "sites": [["Sr", "4e", 0.0082, 0.1609, 0.2219], ["Co", "4e", 0.2829, 0.6493, 0.6048], ["P", "4e", 0.3344, 0.1996, 0.0193], ["P", "4e", 0.4176, 0.0352, 0.6655], ["O", "4e", 0.1139, 0.1846, 0.9095], ["O", "4e", 0.1935, 0.0601, 0.7053], ["O", "4e", 0.2688, 0.0986, 0.1], ["O", "4e", 0.3198, 0.1135, 0.55], ["O", "4e", 0.3179, 0.6191, 0.7655], ["O", "4e", 0.3775, 0.6668, 0.4733], ["O", "4e", 0.4784, 0.6413, 0.1525]], "relaxed_in": "r²SCAN+U (U = 2.3 eV on Co)", "starting_structure": "a measured one from the Crystallography Open Database"}, "values": {"conductivity_W_per_m_K": 1.5, "conductivity_by_axis_W_per_m_K": {"a": 1.6, "b": 1.6, "c": 1.4}, "principal_conductivities_W_per_m_K": [1.2, 1.6, 1.7], "isotopically_pure_conductivity_W_per_m_K": 1.5, "conductivity_in_100_nm_grains_W_per_m_K": 1.3, "conductivity_by_axis_within_one_100_nm_grain_W_per_m_K": {"a": 1.4, "b": 1.5, "c": 1.3}, "frequency_below_which_heat_is_carried_in_100_nm_grains_cm-1": {"50%": 60, "90%": 182}, "percent_of_heat_by_the_lowest_three_branches_in_100_nm_grains": 57, "lattice_thermal_diffusivity_mm2_per_s": 0.53, "isochoric_heat_capacity_MJ_per_m3_K": 2.83, "heat_carriers": {"median_free_path_nm": 11, "median_speed_km_per_s": 2.8, "median_lifetime_ps": 3.3, "percent_of_heat_capacity_that_carries_half_the_heat": 0.4}, "frequency_below_which_heat_is_carried_cm-1": {"50%": 57, "90%": 160}, "percent_of_heat_by_frequency_cm-1": {"0 to 50": 42, "50 to 100": 40, "100 to 150": 7, "150 to 200": 3, "200 to 250": 2, "250 to 300": 1, "over 300": 5}, "percent_of_heat_by_branch": {"1": 22, "2": 25, "3": 14, "4": 12, "5": 5, "6": 2, "7 to 132": 20}, "modes_that_carry_the_most_heat": [{"branch": 4, "at": "q = (1/7, 0, −1/3)", "equivalent_wavevectors": 2, "frequency_cm-1": 62, "speed_km_per_s": 5.7, "lifetime_ps": 4.7, "percent_of_heat": 4.6}, {"branch": 3, "at": "q = (0, 1/5, 0)", "equivalent_wavevectors": 2, "frequency_cm-1": 48, "speed_km_per_s": 5.1, "lifetime_ps": 6.4, "percent_of_heat": 4.2}, {"branch": 4, "at": "q = (0, 1/5, 1/3)", "equivalent_wavevectors": 4, "frequency_cm-1": 63, "speed_km_per_s": 4.8, "lifetime_ps": 3.1, "percent_of_heat": 3.5}, {"branch": 2, "at": "q = (0, 0, 1/3)", "equivalent_wavevectors": 2, "frequency_cm-1": 30, "speed_km_per_s": 3.5, "lifetime_ps": 9.5, "percent_of_heat": 3.4}, {"branch": 3, "at": "q = (1/7, 0, 0)", "equivalent_wavevectors": 2, "frequency_cm-1": 52, "speed_km_per_s": 4.9, "lifetime_ps": 4.8, "percent_of_heat": 3.4}, {"branch": 2, "at": "q = (0, 1/5, 0)", "equivalent_wavevectors": 2, "frequency_cm-1": 30, "speed_km_per_s": 3.6, "lifetime_ps": 9.7, "percent_of_heat": 3.2}, {"branch": 2, "at": "q = (1/7, 0, 0)", "equivalent_wavevectors": 2, "frequency_cm-1": 34, "speed_km_per_s": 3.5, "lifetime_ps": 8.3, "percent_of_heat": 2.8}, {"branch": 1, "at": "q = (0, 0, 1/3)", "equivalent_wavevectors": 2, "frequency_cm-1": 26, "speed_km_per_s": 3.0, "lifetime_ps": 10, "percent_of_heat": 2.8}], "heat_capacity_weighted_anharmonic_linewidth_percent_of_frequency": 4.4, "cubic_forces_at_classical_thermal_displacements_percent_of_harmonic": 20, "four_phonon_percent_of_heat_carrying_phonons_scattering": 16, "tunnelling_percent_of_conductivity": 37}, "ground_state": {"method": "r²SCAN+U", "program": "dft", "energy_above_hull_meV_per_atom": 0, "magnetic_order": "antiferromagnetic", "kind_of_order_is_decided_in_this_method": false}, "notes_on_the_results": {"notes": ["The direction of the lowest principal value lies 25° from the normal to a and b.", "The conductivity would be 14% higher without four-phonon scattering, and unchanged in the relaxation-time approximation.", "Our own correction for the longest sound waves, which phono3py's mesh samples poorly, gives 14% of the conductivity.", "The grains' walls are taken to scatter every phonon. The conductivity in grains includes 0.55 W/(m K) of tunnelling, which was calculated again with the walls' scattering added to the modes' widths. The values by axis within one grain include tunnelling.", "Tunnelling isn't calculated again for the mean values without four-phonon scattering and with one isotope of each element, but is held at 0.55 W/(m K).", "By the fitted force constants, the lowest optical mode at Γ is 59 cm⁻¹, moving the atoms mostly along b, with 56% of its kinetic energy on Sr, 21% on O, 12% on Co and 11% on P; and the lowest mode of the waves that double the cell, at q = (0, 0, 1/2), is 38 cm⁻¹, moving the atoms mostly along b, with 34% of its kinetic energy on Sr, 32% on O, 17% on P and 17% on Co. Under 40 cm⁻¹ the fit can be off by tens of cm⁻¹, and can hide a weak instability. A mode can be low because its atoms are heavy, so these shares needn't show which atom is held most loosely.", "At 600 K its phonons are strongly damped. Heat then also shifts their frequencies, which is left out, and can change the value by a third or more.", "A separate calculation of its harmonic spectrum, by frozen waves, found no imaginary mode at its own wavevectors.", "The remaining notes are on the crystal's structure and ground state.", "The magnetic order is undecided, since the lowest states are too close to rank with confidence."]}, "run_times": {"this_property": ["Drawing of randomly displaced supercells: 6 s on 4 vCPUs (Intel Xeon).", "r²SCAN+U single point, 74 runs (spin-polarised): from 51 s (132 atoms, 2 k-points) to 9.8 min (220 atoms, 3 k-points) on 16 vCPUs (AMD EPYC), summing to 3.3 h.", "PBEsol+U single point, 3 runs (44 atoms, spin-polarised): from 29 s (24 k-points) to 93 s (72 k-points) on 16 vCPUs (AMD EPYC), summing to 2.5 min.", "PBEsol+U search for the lowest filling of the orbitals (44 atoms, 6 k-points, spin-polarised, light settings): 2.6 min on 4 vCPUs (AMD EPYC).", "PBEsol+U relaxation (44 atoms, 24 k-points, spin-polarised, 6 steps): 62 s on 16 vCPUs (AMD EPYC).", "PBEsol+U single point with band energies, 3 runs (44 atoms, 72 k-points, spin-polarised): from 68 s (bands at 8 k-points) to 2.5 min (bands at 52 k-points) on 16 vCPUs (AMD EPYC), summing to 5.6 min.", "PBEsol+U DFPT permittivity and Born charges with their ground state (44 atoms, 24 k-points, spin-polarised): 15 min on 16 vCPUs (AMD EPYC).", "phono3py and FourPhonon, phonon Boltzmann transport with three-phonon scattering and randomly sampled four-phonon processes, after a fit of force constants to given forces (44 atoms, 105 three-phonon q-points): 15 min on 16 vCPUs (AMD EPYC).", "Together these used 64 vCPU-hours."]}}